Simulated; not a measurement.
{"formula": "Sc8Ru2Pt", "space_group": "Imm2", "property": "Mössbauer parameters", "of": {"nucleus": "99Ru"}, "method": {"name": "r²SCAN", "program": "dft", "known_error": "In our tests its isomer shifts missed 11 measured ones by 0.06 mm/s on average, of a range of 1.9."}, "notes": ["The parameters are for atoms at rest. Velocities are for the γ ray of 89.4 keV. The coupling is eQVzz, for the excited level's tabulated quadrupole moment Q of +231 mb (Stone, IAEA, INDC(NDS)-0833, 2021).", "The isomer shift is against Ru metal, from the density at the nucleus by a straight line that is fitted to the measured shifts of 11 sites. Four of those are complex ions, which we calculated in salts of our own choice. We haven't compared this nucleus's calculated couplings with measured ones.", "Spin–orbit coupling is left out, which can move the gradients at and beside Pt. In our tests it moved some heavy elements' by next to nothing, and Bi's in Bi₂Se₃ by over half."], "structure": {"cell": {"a": 4.728, "b": 14.651, "c": 6.421}, "sites": [["Sc", "2a", 0, 0, 0], ["Sc", "2b", 0, 0.5, 0.1977], ["Sc", "4d", 0, 0.1587, 0.6263], ["Sc", "4d", 0, 0.2085, 0.091], ["Sc", "4d", 0, 0.3908, 0.777], ["Ru", "4d", 0, 0.3301, 0.3938], ["Pt", "2a", 0, 0, 0.4084]], "relaxed_in": "r²SCAN", "starting_structure": "a calculated one from the Alexandria database"}, "values": {"sites": {"Ru": {"isomer_shift_mm_per_s": 0.19, "quadrupole_coupling_mm_per_s": 0.64, "Vzz_1e21_V_per_m2": 8.22, "asymmetry": 0.21, "Vzz_axis": "towards a neighbouring Sc"}}}, "ground_state": {"method": "r²SCAN", "program": "dft", "energy_above_hull_meV_per_atom": 26, "magnetic_order": "none"}, "notes_on_the_results": {"notes": ["By Löwdin's projections, Ru's d orbitals hold 7.63 electrons, and dxy + dx²−y² − (dxz + dyz)/2 − dz² is −0.02, with z along the axis of Vzz. These counts move charge from anions to cations, so they compare only between sites with like neighbours, and to about 0.03 electron. A positive imbalance makes Vzz more positive, but uneven p orbitals, which aren't counted, often outweigh it."]}, "run_times": {"this_property": ["r²SCAN single point with electric field gradients (11 atoms, 1,024 k-points): 29 s on 16 vCPUs (AMD EPYC).", "r²SCAN single point with electric field gradients (11 atoms, 384 k-points): 35 s on 4 vCPUs (AMD EPYC).", "r²SCAN single point (11 atoms, 384 k-points): 66 s on 4 vCPUs (AMD EPYC).", "Together these used 14 vCPU-minutes."]}}